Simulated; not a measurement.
{"formula": "FeAl", "space_group": "P2_1/m", "property": "magnetic ground state among collinear orders", "method": {"name": "r²SCAN", "program": "dft", "known_error": "On metals of V to Ni other than oxides and halides in our tests, it told rightly whether a magnet has a net moment or is an antiferromagnet in 82 of 96, made strong magnets' net moments 14% too large on average, and gave moments to 13 of 22 that have no magnetic order. Its competing phases and elements may have used any of our builds. Put on one zero, their energies agreed within 0.13 meV per atom in nine of ten, but about one magnetic run in fifty ended in another state."}, "notes": ["The moments are spins alone, and a site's is that within a sphere whose radius is about 0.4 of its atom's shortest bond.", "A label such as Fe1 counts that element's sites, in the structure's order.", "r²SCAN puts the magnetic metals Cr, Fe and Co too low in energy beside many of their compounds, so one that has been made can seem unstable, most of all where that element is among its competing phases.", "Plain r²SCAN's moments in the antiferromagnetic metals that we tested were about right where the measured ones are large, but 1 to 2 μB too high where those are about 2 μB or less. Plain r²SCAN also gives moments, small or large, to many metals that have no magnetic order."], "caution": "Some of these results are doubtful; see the notes after them.", "values": {"magnetic_order": "antiferromagnetic", "kind_of_order_is_decided_in_this_method": true, "net_moment_μB_per_formula_unit": 0.0, "site_moments_μB": {"Fe1": [2.53, -2.53], "Fe2": [2.15, -2.15], "Al1": [0.04, -0.04]}, "list_of_orders_from_another_structure_or_filling": [{"order": "parallel spins", "energy_meV_per_magnetic_atom": 0}, {"order": "the ground state's order (spins opposed in 1/3 of the Fe–Fe pairs at 2.88 Å and 2/3 at 4.56 Å)", "energy_meV_per_magnetic_atom": 82}, {"order": "spins opposed in 1/3 of the Fe–Fe pairs at 2.88 Å and 1/3 at 4.56 Å", "energy_meV_per_magnetic_atom": 95}, {"order": "spins opposed in half of the Fe–Fe pairs at 2.88 Å and half at 4.56 Å", "energy_meV_per_magnetic_atom": 160}]}, "structure": {"cell": {"a": 4.837, "b": 4.186, "c": 5.065, "beta": 97.42}, "sites": [["Fe", "2e", 0.0867, 0.25, 0.4138], ["Fe", "2e", 0.6212, 0.25, 0.1645], ["Al", "2e", 0.1365, 0.25, 0.9191], ["Al", "2e", 0.6048, 0.25, 0.6593]], "relaxed_in": "r²SCAN", "starting_structure": "a calculated one from the Alexandria database"}, "ground_state": {"method": "r²SCAN", "program": "dft", "energy_above_hull_meV_per_atom": 24}, "notes_on_the_results": {"notes": ["By their coarse meshes of k-points, the list's energies can be several meV off.", "The runs in the list of orders had another structure, spin state or filling of the orbitals than the ground state, so their energies don't measure the coupling of its spins.", "The crystal's relaxation began in space group P2_13 with 8 atoms in the primitive cell, and didn't keep that symmetry.", "Another structure of this formula, one built by analogy with a form of FeGa, in space group R-3m, lies 13 meV per atom below the crystal.", "Spins are parallel out to 2.83 Å, and opposed in all of the Fe1–Fe2 pairs at 3.02 Å and in none at 3.19 Å. The spins form alternating (101) layers, 0.9 to 1.4 Å apart.", "This is the lowest state found from 14 collinear starts. The list's distances and energies, per Fe, are from rougher runs with fewer k-points, on the structure to which parallel spins first relaxed. With the two compared states relaxed and with the full k-points, this state lies 19.2 meV per Fe below parallel spins. The list leaves out further states, from +207 up.", "This order ends lower than in the list, after a relaxation that strains the crystal by up to 11.9% and shifts atoms by up to 0.59 Å.", "Parallel spins gain 141 meV per Fe by a distortion that changes the crystal's symmetry, to which an opposed order led, and the comparison allows for that."]}}